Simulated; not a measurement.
{"formula": "CaAgF5", "space_group": "P-1", "property": "refractive index and optical absorption", "method": {"name": "r²SCAN by independent particles, moved to HSE06's gap, without excitons, local fields, phonons or spin–orbit coupling", "program": "dft", "known_error": "We have no test on magnets, and in our tests on 54 other crystals with direct gaps over 1.2 eV, it missed the refractive index measured below the gap by 3% on average."}, "notes": ["The onsets share the error of HSE06's gap. We have no test on such magnets, and in our tests on 44 magnetic insulators of 3d metals HSE06 missed the measured gap by 0.7 eV on average.", "The remaining notes are on the crystal's structure and ground state.", "r²SCAN can choose the wrong magnetic order, or give one to a crystal that really has none."], "caution": "Some of these results are doubtful; see the notes after them.", "values": {"refractive_index_at_long_wavelengths": 1.7, "electronic_permittivity": 2.89, "refractive_index_at_589_nm": 1.96, "refractive_index_at_589_nm_by_polarisation": {"at 50° from c": 1.74, "at 50° from a": 1.88, "at 42° from a": 2.24}, "birefringence_at_long_wavelengths": 0.163, "birefringence_at_589_nm": 0.492, "abbe_number": null, "onset_of_direct_absorption_at_1_per_μm_eV": 2.19, "onset_above_band_gap_eV": 0.02, "onset_of_direct_absorption_at_10_per_μm_eV": 2.23, "direct_absorption_at_589_nm_per_μm": 0, "efficiency_of_an_ideal_solar_cell_0.5_μm_thick_by_direct_absorption_percent": 17.3}, "structure": {"cell": {"a": 5.639, "b": 5.812, "c": 7.967, "alpha": 107.95, "beta": 95.84, "gamma": 110.07}, "sites": [["Ag", "1a", 0, 0, 0], ["Ag", "1g", 0, 0.5, 0.5], ["Ca", "2i", 0.4634, 0.228, 0.7636], ["F", "2i", 0.1171, 0.8868, 0.7627], ["F", "2i", 0.2172, 0.3749, 0.6156], ["F", "2i", 0.2545, 0.8933, 0.1275], ["F", "2i", 0.3062, 0.3511, 0.038], ["F", "2i", 0.3083, 0.761, 0.4704]], "relaxed_in": "r²SCAN", "starting_structure": "a calculated one from the Materials Project"}, "ground_state": {"method": "r²SCAN", "program": "dft", "energy_above_hull_meV_per_atom": 77, "magnetic_order": "antiferromagnetic", "kind_of_order_is_decided_in_this_method": false}, "notes_on_the_results": {"notes": ["Every transition is moved up by 1.61 eV, which makes the least direct gap 2.19 eV, as in HSE06. The band gap in HSE06 is 2.17 eV, and without phonons nothing is absorbed between the two.", "The transition across r²SCAN's least direct gap is forbidden or nearly so: its Kane energy 2|p|²/m is under 0.01 eV. No transition at that point up to 3.0 eV higher has a mean Kane energy of 1 eV. But absorption is strong just above that gap, so the transition across the least direct gap doesn't describe the edge.", "The polarisations' onsets lie close together: their spread, from where one reaches 1 per μm to where all do, is 0.01 eV.", "Up to 9 eV, the mean ε₂, smoothed, has 5 peaks, of which the lowest in energy and the most prominent are 1.2 at 2.3 eV, 1.7 at 3.2 eV, 3.2 at 5.2 eV and 4.0 at 6.4 eV.", "The mean index doesn't rise from 656 nm to 486, where it is 1.83 and 1.69, so it has no Abbe number.", "Sunlight (AM1.5G) offers 11.2 mA/cm² above the band gap of 2.17 eV, of which a film 500 nm thick on a mirror, with no reflection at its front, absorbs 10.0. With only the radiative loss of a perfect absorber with that gap, a film's efficiency would be 17.3%. That is as uncertain as the absorption near the edge.", "The shift exceeds the gap that it corrects, so the strength of the absorption near the edge is uncertain. Where that absorption is strong, the index is uncertain too, even at long wavelengths. In a magnet one shift for all transitions is crude, and those within an ion's own shell, which colour many such crystals, are missing.", "The remaining notes are on the crystal's structure and ground state.", "Started from a learned potential's guess instead, DFT relaxes the crystal into another form, with space group P-1 and 13.68 Å³ per atom, which is 22 meV per atom lower, and which the energy above the hull doesn't count.", "Another structure of this formula, one from the Materials Project in space group P-1 too but 13% smaller in volume, lies 13 meV per atom below the crystal.", "Without a U, the gap in r²SCAN of a compound with moments on an open d shell can be several times too narrow."]}, "run_times": {"this_property": ["HSE06 single point with band energies (28 atoms, 24 k-points, bands at 8 k-points, spin-polarised): 1.7 min on 32 vCPUs (AMD EPYC).", "r²SCAN single point with independent-particle optics, 2 runs (28 atoms, 96 k-points, spin-polarised): 1.7 min (1 k-point for the optics, 57 empty bands) and 32 min (113 empty bands) on 16 vCPUs (AMD EPYC).", "Together these used 9.9 vCPU-hours."]}}